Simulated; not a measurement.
{"formula": "VS3", "space_group": "P2_1/m", "property": "Bader charges", "method": {"name": "r²SCAN+rVV10, with Bader's analysis of the density", "program": "our DFT code", "known_error": "In our tests on over 100 crystals, our DFT code's and VASP's mean charges of an element differed by 0.01 e in the median, and by about 0.3 e at most, in perchlorates, where our DFT code's match a calculation with all the electrons."}, "notes": ["Sites are numbered by element in the order of the structure's list, and are given only where an element's atoms differ by 0.05 e or more.", "A Bader charge is not an oxidation state: in a salt it's usually smaller, and in an alloy it also counts how the atoms share the space.", "Our own script averages the atoms' charges, and gives any maximum of the density on a bond between two like atoms of a non-metal or metalloid to those atoms.", "The remaining notes are on the crystal's structure and ground state.", "Without a U, the gap in r²SCAN+rVV10 of a compound with moments on an open d shell can be several times too narrow.", "r²SCAN+rVV10 can choose the wrong magnetic order, or give one to a crystal that really has none."], "caution": "The crystal's structure or ground state is in some doubt; see the notes after the results.", "structure": {"cell": {"a": 4.859, "b": 3.341, "c": 8.851, "beta": 97.57}, "sites": [["V", "2e", 0.2143, 0.25, 0.3495], ["S", "2e", 0.0349, 0.25, 0.8182], ["S", "2e", 0.6263, 0.25, 0.8242], ["S", "2e", 0.7382, 0.25, 0.4535]], "relaxed_in": "r²SCAN+rVV10", "starting_structure": "a calculated one from the Alexandria database"}, "values": {"mean_charges_e": {"V": 1.55, "S": -0.52}, "charges_of_unlike_sites_e": {"S1": -0.35, "S2": -0.34, "S3": -0.86}, "mean_basin_volumes_Å3": {"V": 8.9, "S": 20.8}}, "ground_state": {"method": "r²SCAN+rVV10", "program": "our DFT code", "energy_above_hull_meV_per_atom": 23, "magnetic_order": "antiferromagnetic"}, "notes_on_the_results": {"notes": ["The remaining notes are on the crystal's structure and ground state.", "Learned potentials relaxed some other structures of this formula and put them higher, and DFT didn't calculate them, so one may still be lower."]}, "run_times": {"this_property": ["Our DFT code, r²SCAN+rVV10 single point with Bader charges (16 atoms, 160 k-points, spin-polarised): 26 s on 16 vCPUs (AMD EPYC)."]}}